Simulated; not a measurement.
{"film": "amorphous In–Zn oxide (In:Zn = 1:5)", "defect": "one H in an oxygen vacancy", "method": "Plane-wave PAW DFT in VASP 6.6.1, with the potentials In_d, Ga_d_GW, Zn, O and H, at 450 eV, in a periodic amorphous cell of about 72 metal atoms, made self-consistent at the one k-point (¼, ¼, ¼). Each run begins with a rough one in PBEsol, which in a charged cell gives a BRMIX warning, as it starts from neutral atoms. Every run is a single point at a structure that r²SCAN relaxed in our DFT code, in a cell that a learned potential had quenched. A defect's structure is a minimum from a search about one site. It needn't be the lowest there, nor its charge the stable one. The cell has one defect for about 100 O, and a uniform background cancels any charge. Its O are matched to the perfect film's by the least movement, which also names any vacant site, and a distance from the defect is from the nearest of that site and its H. r²SCAN and LAK are meta-GGAs, and HSE06 is a screened hybrid. A shift is a core electron's binding energy, as XPS sees it, less its element's mean in the perfect cell. An initial-state shift has no hole, and is that of the depth of r²SCAN's 1s level, for the metals too. A shift with the hole comes from the cost in total energy of taking an electron from one atom's O 1s, In 3d, Ga 2p or Zn 2p shell and out of the cell, while the valence electrons relax, without spin, and the atoms and the other core electrons are held. That cost less the 1s level's depth is set against its mean over eight O, or two atoms of that metal, drawn at random from the perfect cell, and the difference is added to the initial-state shift. A defect's cell is aligned with the perfect one on the levels of the half of the atoms that lie furthest from the defect. The atoms described are any hydroxyl's O, the nearest metal to any H on metal and, where electrons are trapped, the nearby metal or pair of metals whose spheres gain most s electrons in r²SCAN. Beside an H, those must also match the metals that hold the electrons in our DFT code. If that leaves no O or no metal, the most changed one is added, which is that within 4 Å whose 1s level the defect moves most, up or down. In, Ga and Zn count as bonded to O within 2.65, 2.35 and 2.5 Å, and to H within 2.45, 2.2 and 2.25, and H to O within 1.3.", "film's_making": "The film is modelled by 6 cubic, periodic and stoichiometric cells of 150 atoms, with no surface and no hydrogen of their own. A learned potential cooled each from a melt, at 30 K/ps from 1,900 to 700 K, at no pressure. Most compositions were cooled more slowly, but those like this one then tend to crystallise. 2 more of this film's cells were dropped for beginning to crystallise. r²SCAN relaxed the cells to zero pressure, though a cube keeps a shear stress of about 1 GPa, and aged them: it put a vacancy (neutral, and +2) or a proton at each O, or a hydride beside each metal atom, relaxed, undid that and relaxed again, and kept any form that was over 0.04 eV lower with no O–O or metal–metal bond. A wider search can still find lower ones. A sputtered or ALD film isn't made so, and its structure may differ.", "known_errors": "An initial-state shift can have the wrong sign beside a defect: in our first 450 or so defects, r²SCAN's hole added 0.4 to 1.0 eV at a hydroxyl, and took 0.3 to 1.0 eV from a metal with trapped electrons, 0.2 ± 0.1 from a hydride's metal and 0.1 ± 0.2 from an O beside a vacancy. Beside a charged defect that was alone, with no free carriers, the shifts would be roughly 0.2 eV higher for each positive charge and lower for each negative one, which can be 100% of them, and that isn't added. The few drawn atoms leave the zero of the shifts with a hole unsure by about 0.04 eV, or 8% of a shift of 0.5 eV. In five defects' cells, a cutoff of 600 eV or four k-points moved r²SCAN's shifts by at most 0.01 eV, or 2% of their mean size. Between gases, such shifts were within about 5% of those of PySCF with all electrons, though each metal had only two or three gases. No larger cell was tried, and no second code has repeated a film.", "lab_check": "Against hydroxyls' measured O 1s shifts in eight crystalline hydroxides and oxyhydroxides, r²SCAN's were 14% (0.16 eV) off on average, mostly too small, which passes our bar of 25%. LAK's and HSE06's were 12% off. In amorphous InGaZnO₄, ZnGa₂O₄ and ZnAl₂O₄, seven separations of O 1s from a metal's line, less the same in that metal's own oxide, were 92% (0.23 eV) off in r²SCAN, which misses that bar, though the sources themselves scatter by 0.1 to 0.3 eV. The shifts of metal–metal bonds in GaSe and InSe had the right sign and were 33% too small, but are too few for a test. No shift at a vacancy or a hydride was checked.", "series": "XPS shifts: single H atoms in oxygen vacancies in amorphous In–Zn oxide (In:Zn = 1:5)", "cell": {"name": "cell 1, site 131, from a later search", "atoms_with_no_defect": "In12 Zn60 O78", "side_Å": 12.31, "film's_density_g/cm³": 5.92}, "charge": "+1", "hydrogen_is": "H on metal", "metals_about_the_vacant_site_in_the_perfect_film": "Zn4", "atoms_within_4_Å_of_the_defect_or_described_below,_by_their_numbers_in_this_cell,_xyz_in_Å": "the vacant site: 0.40 0.31 -0.33; H 149: 0.00 0.00 0.00; Zn 58: -0.07 -1.62 0.01; Zn 32: -0.71 0.80 1.33; Zn 47: 1.86 1.41 0.22; O 83: 0.11 2.38 0.47; O 82: 3.20 -0.12 0.45; O 130: -1.87 -2.13 0.90; O 76: 1.54 -2.49 0.62; Zn 68: 1.65 1.64 -2.82; Zn 35: -0.83 -0.93 -2.90; O 128: -0.53 -2.56 -1.69; Zn 61: -0.62 3.14 -1.16; O 84: 2.59 2.42 -1.28; O 80: 0.05 0.72 3.14; O 119: 0.92 -0.04 -3.53; O 93: -2.54 1.29 1.86; O 113: -0.06 2.60 -2.91; O 85: -2.24 0.42 -2.77; Zn 31: -3.15 1.28 -1.30; In 9: 2.68 -1.46 2.05; O 97: 2.86 2.33 1.76; Zn 26: 3.99 -1.21 -0.98; Zn 15: -1.63 -3.62 -0.37; Zn 49: -3.67 -1.36 0.82", "about_this_form": ["The perfect film here is a lower form of the cell, to which the search for this defect led, though the drawn atoms are the first form's."], "atoms": [{"line": "O 1s of atom 84", "is": "the most changed O within 4 Å", "neighbours_(and_how_many_O_each_metal_has)": "Zn at 1.95 Å (4 O), Zn at 1.96 Å (4 O), Zn at 2.17 Å (5 O), In at 2.18 Å (6 O)", "from_the_defect_Å": 3.18, "in_the_perfect_film": "Zn at 1.98 Å (4 O), Zn at 1.98 Å (4 O), Zn at 1.99 Å (4 O), In at 2.26 Å (6 O)", "moved_from_there_Å": 0.21, "initial-state_shift_in_r²SCAN_eV": -0.57, "of_which_the_change_from_the_perfect_film_eV": -0.47, "shift_with_the_hole_eV": {"r²SCAN": -0.63, "LAK": -0.62, "HSE06": -0.64}}, {"line": "Zn 2p of atom 58", "is": "the nearest metal to an H on metal", "neighbours": "O at 1.93, 2.00 and 2.07 Å; H at 1.62 Å; nearest metal Zn at 2.57 Å", "from_the_defect_Å": 1.62, "in_the_perfect_film": "O at 1.93, 1.93, 2.00 and 2.09 Å; nearest metal Zn at 2.61 Å", "moved_from_there_Å": 0.2, "initial-state_shift_in_r²SCAN_eV": 0.8, "of_which_the_change_from_the_perfect_film_eV": 0.68, "shift_with_the_hole_eV": {"r²SCAN": 0.47, "LAK": 0.46, "HSE06": 0.48}}], "other_atoms_within_4_Å": {"columns": "the atom (and its neighbours), its distance from the defect in Å, its initial-state shift in r²SCAN, and the change in that from the perfect film, in eV", "rows": ["Zn 32 (3 O and 1 H, was 4 O) 1.71 0.67 0.42", "Zn 47 (4 O) 1.90 0.30 -0.03", "O 83 (Zn4) 2.23 0.06 0.17", "O 82 (InZn3) 2.94 0.36 -0.03", "O 130 (Zn4) 2.97 0.12 -0.05", "O 76 (InZn3) 2.99 0.06 -0.10", "Zn 68 (4 O) 3.09 -0.04 -0.17", "Zn 35 (4 O) 3.11 -0.34 -0.15", "O 128 (Zn4) 3.11 0.16 -0.12", "Zn 61 (4 O) 3.12 -0.22 0.02", "O 80 (InZn3) 3.22 -0.27 -0.21", "O 119 (Zn4) 3.26 0.07 -0.27", "O 93 (Zn4, was Zn5) 3.40 -0.04 -0.13", "O 113 (Zn4) 3.48 -0.37 -0.33", "O 85 (InZn3) 3.59 -0.27 -0.16", "Zn 31 (4 O) 3.64 -0.06 -0.10", "In 9 (5 O) 3.68 0.12 -0.14", "O 97 (In2Zn2) 3.80 -0.15 -0.47", "Zn 26 (4 O) 3.95 0.24 -0.04", "Zn 15 (4 O) 3.99 0.32 -0.05", "Zn 49 (4 O) 4.00 -0.03 0.09"]}, "initial-state_shifts_in_r²SCAN_of_the_cell's_77_O": {"mean_change_from_the_perfect_film_of_the_12_within_4_Å_eV": -0.18, "greatest_eV": {"here": 1.08, "at_the_same_sites_in_the_perfect_film": 0.95}, "number_over_+0.8_eV": {"here": 1, "at_the_same_sites_in_the_perfect_film": 1}}, "rough_addition_to_the_shifts_beside_the_defect_if_it_were_alone,_with_no_background_or_free_carriers,_as_a_point_charge_in_the_film's_calculated_static_permittivity_eV": 0.23, "mean_seconds_for_one_hole_on_16_vCPUs,_with_the_last_two_starting_from_r²SCAN's_orbitals": {"the start in PBEsol": 208, "r²SCAN": 347, "LAK": 476, "HSE06": 1842}, "run_times": ["r²SCAN ground state, with core levels and field gradients, in VASP, 2 runs (150 atoms): 296 to 495 s each on 16 vCPUs (AMD EPYC).", "single points with a core hole in r²SCAN, then LAK, then HSE06, in VASP, 2 runs (150 atoms): 2,548 to 3,202 s each on 16 vCPUs (AMD EPYC).", "LAK ground state, with core levels and field gradients, in VASP (150 atoms): 371 s on 16 vCPUs (AMD EPYC).", "HSE06 ground state, with core levels and field gradients, in VASP (150 atoms): 2,375 s on 16 vCPUs (Intel Xeon)."]}